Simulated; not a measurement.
{"formula": "Ti4Mn3Ga", "space_group": "Pmmm", "property": "magnetic ordering temperature, exchange couplings and magnons", "method": {"name": "r²SCAN linear response, with a classical Monte Carlo", "program": "The DFT code and UppASD 6.0.2"}, "notes": ["The spins are turned slightly, with all the electrons free to relax, and the energy is mapped on E = −Σ J e·e over pairs of unit vectors, so a positive J favours parallel spins.", "The Curie–Weiss temperature is much rougher than an ordering temperature, and can have the wrong sign where couplings compete.", "A coupling's neighbours are the number of such pairs that an atom of its first site has, on average.", "An element's sites are numbered as they come in the structure.", "The remaining notes are on the crystal's structure and ground state.", "r²SCAN can give a metal moments that are too large, or that the real one lacks, and can choose the wrong order."], "caution": "Some of these results are doubtful; see the notes after them.", "values": {"curie_temperature_K": 1040, "mean_field_temperature_K": 1280, "curie_weiss_temperature_K": 1260, "model_keeps_the_order": true, "magnon_bandwidth_meV": 495, "mean_spins_by_hirshfeld_partitioning_μB": {"Mn1": 1.52, "Mn2": 2.29}, "chief_couplings": [{"pair": "Mn1–Mn2", "distance_Å": 3.06, "neighbours": 4, "J_meV": 34.9}, {"pair": "Mn1–Mn2", "distance_Å": 4.35, "neighbours": 8, "J_meV": 10.7}, {"pair": "Mn1–Mn1", "distance_Å": 3.09, "neighbours": 2, "J_meV": 29.7}, {"pair": "Mn2–Mn2", "distance_Å": 3.09, "neighbours": 2, "J_meV": 44.5}, {"pair": "Mn2–Mn2", "distance_Å": 4.25, "neighbours": 1, "J_meV": 13.7}, {"pair": "Mn2–Mn2", "distance_Å": 4.25, "neighbours": 1, "J_meV": 5.4}, {"pair": "Mn2–Mn2", "distance_Å": 5.25, "neighbours": 2, "J_meV": 20.5}, {"pair": "Mn2–Mn2", "distance_Å": 5.25, "neighbours": 2, "J_meV": 9.2}, {"pair": "Mn2–Mn2", "distance_Å": 6.18, "neighbours": 2, "J_meV": 15.3}]}, "structure": {"cell": {"a": 3.09, "b": 4.403, "c": 8.497}, "sites": [["Ti", "1a", 0, 0, 0], ["Ti", "1c", 0, 0, 0.5], ["Ti", "2r", 0, 0.5, 0.2354], ["Mn", "1f", 0.5, 0.5, 0], ["Mn", "2s", 0.5, 0, 0.2496], ["Ga", "1h", 0.5, 0.5, 0.5]], "relaxed_in": "r²SCAN", "starting_structure": "a calculated one from the Alexandria database"}, "ground_state": {"method": "r²SCAN", "program": "dft", "energy_above_hull_meV_per_atom": null, "magnetic_order": "ferrimagnetic", "kind_of_order_is_decided_in_this_method": false}, "notes_on_the_results": {"notes": ["In this calculation it is a metal. The moments on Ti1 (0.97 μB), Ti2 (0.91 μB), Ti3 (0.88 μB) and Ga (0.12 μB) count as induced, and not as spins. Induced moments are by Hirshfeld's partitioning. The spins of Mn1 and Mn2 are given the atoms' own moments, by Hirshfeld's partitioning, since the DFT code's figure for the moment that turns with each is much smaller, or of the other sign. The magnons depend on that choice, and are rough.", "All of one atom's couplings add up to: Mn1 +301, Mn2 +344 meV. The model fades them out between 12 and 24 Å, and each sum is of the faded ones, though the chief couplings are given whole.", "In the model this order is stable against every small turn, so no spiral, canting or other order lies lower.", "The magnons are from linear spin-wave theory without anisotropy, and the stiffness D of ħω = Dq² is 2370 meV Å², the geometric mean of three principal values that run from 1700 to 2800. That is an exchange stiffness A of 19 pJ/m. The stiffness is for the crystal's own net moment, which is 0.38 times the sum of the model's spins. With the two so far apart, neither stiffness is given as a value. The higher magnons would be broadened by the electrons' spin flips.", "The response is on a k-mesh of 768 points, with a smearing of 0.1 eV.", "A metal's distant couplings converge slowly. In our test on 142 metals of up to 16 atoms, by the force theorem, a k-mesh 1.5 times as fine, with the couplings faded out by 36 Å, changed the mean-field temperature by a median 1%. It changed those stiffnesses and magnon speeds that we would give as values by a median 3%, and one in ten by over 14%, and it reversed the order's stability against small turns in 9 of the metals.", "The remaining notes are on the crystal's structure and ground state.", "The energy above the hull isn't given, since it didn't pass our checks.", "The magnetic order is undecided, since the lowest states are too close to rank with confidence."]}, "run_times": {"this_property": ["r²SCAN single point (8 atoms, 120 k-points, spin-polarised, light settings): 13 s on 4 vCPUs (Intel Xeon).", "r²SCAN single point with exchange couplings (8 atoms, 768 k-points, spin-polarised): 12 min on 8 vCPUs (Intel Xeon).", "UppASD, classical Heisenberg Monte Carlo temperature scan with the model's ground state and spin waves (3 spins and 2,244 couplings per cell, supercells of some thousands of spins): 5.3 min on 4 vCPUs (Intel Xeon).", "Together these used 1.9 vCPU-hours."]}}